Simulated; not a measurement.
{"formula": "NiRh2O4", "space_group": "I4_1/amd", "property": "lattice thermal conductivity", "of": {"temperature_K": 300}, "method": {"name": "harmonic phonons by finite displacements in r²SCAN+U", "program": "Our DFT code for the forces and phonopy 4.13 for the interpolation, with our own scripts for the force constants and sums", "known_error": "In our tests of r²SCAN, 11 of 136 crystals with a measured structure had an imaginary mode, and in 7 crystals whose lowest mode was at 20i to 73i cm⁻¹, VASP's lay within 9 cm⁻¹ of it."}, "notes": ["Its magnetic state has less symmetry than its space group, as has any distortion that comes with it, which can split modes, and where it makes two kinds of one named point, the softer is listed.", "Wavevectors q are in the reciprocal axes of the conventional cell.", "The remaining notes are on the crystal's structure and ground state.", "In our tests on oxides of divalent Mn or Ni, the gap in r²SCAN with a U was mostly too narrow, by up to 1.8 eV.", "r²SCAN+U can choose the wrong magnetic order, or give one to a crystal that really has none."], "caution": "Some of these results are doubtful; see the notes after them.", "values": {"conductivity_W_per_m_K": null}, "structure": {"origin_choice": 2, "cell": {"a": 6.007, "c": 8.57}, "sites": [["Ni", "4a", 0, 0.75, 0.125], ["Rh", "8d", 0, 0, 0.5], ["O", "16h", 0, 0.0185, 0.2613]], "relaxed_in": "r²SCAN+U (U = 2.4 eV on Ni)", "starting_structure": "a calculated one from the Materials Project"}, "ground_state": {"method": "r²SCAN+U", "program": "our DFT code", "energy_above_hull_meV_per_atom": 50, "magnetic_order": "antiferromagnetic"}, "notes_on_the_results": {"notes": ["No conductivity was calculated, since the Boltzmann equation needs every phonon to be real.", "There are imaginary modes at 2 of the 6 wavevectors that were calculated. The lowest calculated mode is 83i cm⁻¹ at the zone-boundary point q = (0, 0, 1). It has 49% of its kinetic energy on Rh, 34% on O and 17% on Ni. O moves furthest. So the crystal would distort at 0 K, unless zero-point motion prevents it. Heat can make such a structure stable, which harmonic phonons can't show.", "The remaining notes are on the crystal's structure and ground state.", "The crystal's structure is within 0.1 Å of space group Fd-3m.", "In its magnetic order, a distortion strains the crystal by up to 2.3% and shifts atoms by up to 0.04 Å, which is averaged out in the structure that is given."]}, "run_times": {"this_property": ["Our DFT code, r²SCAN+U single point, 119 runs (spin-polarised): from 95 s (28 atoms, 96 k-points) to 6.5 min (56 atoms, 48 k-points) on 16 vCPUs (AMD EPYC), summing to 7.3 h.", "Our DFT code, PBEsol+U single point (28 atoms, 32 k-points, spin-polarised): 30 s on 4 vCPUs (AMD EPYC).", "Our DFT code, PBEsol+U single point, 2 runs (28 atoms, spin-polarised): 34 s (120 k-points) and 44 s (192 k-points) on 16 vCPUs (AMD EPYC).", "Our DFT code, PBEsol+U relaxation (28 atoms, 64 k-points, spin-polarised, 11 steps): 56 s on 16 vCPUs (AMD EPYC).", "Our DFT code, PBEsol+U single point with band energies, 3 runs (28 atoms, 120 k-points, spin-polarised): from 29 s (bands at 30 k-points) to 59 s (bands at 150 k-points) on 16 vCPUs (AMD EPYC), summing to 2.0 min.", "Our DFT code, PBEsol+U DFPT permittivity and Born charges with their ground state (28 atoms, 120 k-points, 320-point k-mesh for the field's response in a reduced basis, spin-polarised): 18 min on 32 vCPUs (AMD EPYC).", "phonopy, phonon spectrum and thermal properties from given force constants (14 atoms): 7 s on 4 vCPUs (AMD EPYC).", "phonopy, phonon density of states from given force constants (14 atoms): 4 s on 4 vCPUs (AMD EPYC).", "Together these used 128 vCPU-hours."]}}